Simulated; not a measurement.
{"formula": "TbFeO3", "space_group": "Pnma", "property": "the electronic and static permittivities, Born charges and optical vibrations at Γ", "method": {"name": "the dielectric response, starting from the crystal as relaxed in BLYP", "program": "our DFT code", "run_in": "BLYP", "as_run": ["Our DFT code calculated the response to a field and the vibrations at Γ by perturbation theory in BLYP, for the relaxed crystal, in its magnetic order."], "by_quantity": ["birefringence: BLYP, of the electrons alone, at long wavelengths; in size", "refractive index: BLYP, of the electrons alone, at long wavelengths"], "in_general": "Perturbation theory gives the electronic permittivity and, except in most magnets, the Born charges. Where it can't take the ground state's functional, another stands in. Harmonic vibrations give the ions' part. Against measurements, r²SCAN's electronic permittivity was typically 5% off (HSE06's 2%), at worst 31% high or 66% low, and the top frequency 3%. Across 120 crystals, r²SCAN's static permittivity was typically 4% off below 20, and 21% above. Our DFT code gives the electrons' response and force constants. A repeat uses VASP. Our own scripts take slopes where runs give only forces or Berry phases, impose symmetry and sum rules, find the modes, and apply Gonze and Lee's formulas.", "caveats": ["In our tests r²SCAN's ε∞ was 7% above measurement in GaAs, but 29% in Cu₂O, whose band edge has d states.", "Our PAW files hold the 4f electrons of Tb in the core, as those of a trivalent ion, so its 4f moments and levels are left out unless a method treats that shell by name."]}, "notes": ["Our DFT code calculated the response to a field and the vibrations at Γ by perturbation theory in BLYP, for the relaxed crystal, in its magnetic order."], "caution": "Some of these results are doubtful; see the notes after them.", "values": {"electronic_permittivity": 11.72, "static_permittivity": 66.4, "refractive_index": 3.423, "birefringence": 0.195, "lowest_optical_vibration_at_Γ_in_cm⁻¹": 62, "highest_vibration_at_Γ_without_the_longitudinal_shift_in_cm⁻¹": 521, "highest_vibration_at_Γ_with_the_longitudinal_shift_in_cm⁻¹": 522}, "structure": {"cell": {"a": 5.731, "b": 7.746, "c": 5.369}, "sites": [["Tb", "4c", 0.0716, 0.25, 0.4805], ["Fe", "4a", 0, 0, 0], ["O", "4c", 0.4598, 0.25, 0.6129], ["O", "8d", 0.1936, 0.5578, 0.6955]], "relaxed_in": "BLYP", "starting_structure": "a measured one from the Crystallography Open Database"}, "notes_on_the_results": {"notes": ["Electronic permittivity ε∞, with the ions held: 12.27 along a, 11.96 along b and 10.94 along c, with a mean of 11.72. Well below the gap and above the vibrations, the mean gives a refractive index of 3.423, and the birefringence is 0.195. In BLYP, whose gaps are usually too narrow, the least direct gap is only 0.54 eV, so the index and the figures that follow from it may be too large. In our tests r²SCAN's ε∞ was 7% above measurement in GaAs, but 29% in Cu₂O, whose band edge has d states.", "Born charges in e, as means over directions: Tb +3.90 (principal values +3.64, +3.73 and +4.32), Fe +5.11, O1 −3.02 (principal values −3.96, −2.96 and −2.14), O2 −2.99 (principal values −4.05, −2.58 and −2.36).", "Static permittivity, with the ions free and the cell held: 70.7 along a, 67.9 along b and 60.6 along c, with a mean of 66.4. Of the 54.7 that the ions add to the mean, 11.4 comes from the vibration at 168 cm⁻¹ (kinetic energy 51% O, 36% Fe and 12% Tb), 9.35 from that at 145 cm⁻¹ (79% Fe, 11% Tb and 10% O) and 8.90 from that at 134 cm⁻¹ (51% O and 46% Fe). The lowest vibration that adds 0.1 or more is at 84 cm⁻¹ (68% Tb and 29% Fe), and adds 1.92. The polar vibrations' mean frequency, weighted by what each adds and taken over inverse squares, is 157 cm⁻¹.", "Optical vibrations at Γ, without the longitudinal shift, run from 62 to 521 cm⁻¹, and number 57. The lowest one's kinetic energy is 77% Tb and 13% Fe, and the highest one's 100% O. With the field that a long polar wave brings, the highest frequency in any direction is 522 cm⁻¹, and that vibration's kinetic energy is 89% O."], "on_the_method": {"caveats": ["In BLYP, whose gaps are usually too narrow, the least direct gap is only 0.54 eV, so the index and the figures that follow from it may be too large."]}}, "run_times": {"this_calculation": ["Our DFT code, BLYP DFPT Γ-point phonons, permittivity and Born charges with their ground state (20 atoms, 180 k-points, 960-point k-mesh for the field's response in a reduced basis, spin-polarised): 19 min on 32 vCPUs (Intel Xeon)."]}}